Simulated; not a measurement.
{"formula": "Al2GeO4F2", "space_group": "Pnma", "property": "point defect", "of": {"defect": "F vacancy"}, "method": {"name": "DD-RSH-CAM supercell at one k-point, with the atoms held where r²SCAN left them after a search in PBEsol, and corrected for its size", "program": "VASP 6.6.1, with our DFT code for the band gap and the permittivities, and pydefect 0.10.1 for the correction", "known_error": "Seven anion vacancies' levels were 0.2 eV from measured ones on average."}, "notes": ["Charges from +1 to −1 were calculated, in a supercell of 72 atoms whose images lie 9.5 Å apart. There, at one mean-value k-point, away from Γ, VASP relaxed seven defect structures with PBEsol, and then, with r²SCAN, the best at each charge that the defect held. A relaxation stops, often at its first step in the second functional, once it is predicted to gain under 4 meV more in the first or 8 meV in the second, and that gain is counted. One that runs out of steps may have up to 50 meV left. The size correction (after Kumagai and Oba) uses a static permittivity of 6.6 to 7.0 by axis.", "In our tests on nine oxides of Zn, Cd or main-group metals, DD-RSH-CAM's gap was always wider than the measured one, by 0.7 eV on average. So this gap may be too wide, and levels may lie nearer one edge or both than is given.", "The remaining notes are on the crystal's structure and ground state.", "The gap in r²SCAN is typically 20 to 30% too narrow, by our tests."], "caution": "Some of these results are doubtful; see the notes after them.", "values": {"host_band_gap_eV": 9.13, "stable_charges": [1, 0, -1], "further_charges_may_be_stable": true, "transition_levels": [{"charges": "+1/0", "above_valence_band_eV": 7.35, "below_conduction_band_eV": 1.78}, {"charges": "0/-1", "above_valence_band_eV": 7.59, "below_conduction_band_eV": 1.54}]}, "structure": {"cell": {"a": 8.988, "b": 8.529, "c": 4.758}, "sites": [["Al", "8d", 0.131, 0.082, 0.093], ["Ge", "4c", 0.4399, 0.25, 0.9003], ["O", "4c", 0.0345, 0.25, 0.2786], ["O", "4c", 0.2462, 0.25, 0.9563], ["O", "8d", 0.0088, 0.5838, 0.2063], ["F", "8d", 0.249, 0.5534, 0.8959]], "relaxed_in": "r²SCAN", "starting_structure": "a measured one from the Crystallography Open Database"}, "ground_state": {"method": "r²SCAN", "program": "our DFT code", "energy_above_hull_meV_per_atom": 0, "magnetic_order": "none"}, "notes_on_the_results": {"notes": ["VASP then ran DD-RSH-CAM on three of the defect's structures and on the perfect cell, with the atoms held. Those are the states that were stable in r²SCAN or might become so, and the hybrid hasn't tested any other charge. The valence-band top is the perfect cell's highest level, moved by r²SCAN's step from its k-point to the true top, and the gap of 9.1 eV is DD-RSH-CAM's by our DFT code. DD-RSH-CAM's share of exact exchange falls from 100% at short range to 36% at long range, which is the inverse of the crystal's electronic permittivity, and is half way between at 0.3 Å.", "As the Fermi level rises through the gap, the defect's charge goes from +1 to 0, then −1. (+1/0) lies 7.35 eV above the valence-band top and 1.78 eV below the conduction-band bottom. (0/−1) lies 7.59 eV above the valence-band top and 1.54 eV below the conduction-band bottom.", "Counting from the valence-band top, the study from r²SCAN's energies, in HSE06's gap of 6.5 eV, has (+1/0) at 5.39 eV; (0/−1) at 5.80 eV. That puts (+1/0) 1.08 eV and (0/−1) 0.66 eV below HSE06's conduction-band bottom.", "At a charge of +1, its 2 nearest Al (at first 1.82 Å away) move about 0.25 Å outwards. At a charge of 0, with one unpaired electron and 44% of the atoms' spin on two Al, its 2 nearest Al (at first 1.82 Å away) move about 0.05 Å inwards. At a charge of −1, its 2 nearest Al (at first 1.82 Å away) move about 0.4 Å inwards.", "The study in r²SCAN has these doubts, which the hybrid hasn't tested. With the Fermi level at the conduction-band bottom, O on F's site and a distant vacancy of O together cost 1.6 eV less, so there this vacancy may turn into such a pair."]}, "run_times": {"this_property": ["Our DFT code, r²SCAN DFPT permittivity and Born charges with their ground state (36 atoms, 24 k-points, further k-points of its own for the field's response): 22 s on 16 vCPUs (AMD EPYC).", "Our DFT code, RPA@r²SCAN dielectric matrix at one q-point with its ground state (36 atoms, 2 k-points, 1,521 empty bands, 150 eV screening cutoff): 56 s on 16 vCPUs (AMD EPYC).", "Our DFT code, DD-RSH-CAM single point (36 atoms, 16 k-points): 56 s on 16 vCPUs (AMD EPYC).", "Our DFT code, r²SCAN single point (36 atoms, 24 k-points): 13 s on 4 vCPUs (AMD EPYC).", "Our DFT code, HSE06 single point (36 atoms, 16 k-points): 64 s on 16 vCPUs (AMD EPYC).", "Our DFT code, r²SCAN single point with band energies (36 atoms, 54 k-points, bands at 4 k-points): 11 s on 16 vCPUs (AMD EPYC).", "Our DFT code, r²SCAN DFPT Γ-point phonons, permittivity and Born charges with their ground state (36 atoms, 24 k-points, further k-points of its own for the field's response): 81 s on 16 vCPUs (AMD EPYC).", "pydefect, finite-size charge corrections, 8 runs: 2 s each on 4 vCPUs (AMD EPYC), summing to 16 s.", "Its runs, timed or not, include those on the perfect crystal, and the semilocal search for the defect's structures."]}}